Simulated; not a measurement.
{"formula": "SrCa2YSe4", "space_group": "P2/m", "property": "Bader charges", "method": {"name": "r²SCAN+rVV10, with Bader's analysis of the density", "program": "our DFT code", "known_error": "In our tests on over 100 crystals, our DFT code's and VASP's mean charges of an element differed by 0.01 e in the median, and by about 0.3 e at most, in perchlorates, where our DFT code's match a calculation with all the electrons."}, "notes": ["A Bader charge is not an oxidation state: in a salt it's usually smaller, and in an alloy it also counts how the atoms share the space.", "Our own script averages the atoms' charges, and gives any maximum of the density on a bond between two like atoms of a non-metal or metalloid to those atoms.", "Electrons between the atoms, as in an electride, count as an atom's unless the density has a maximum there."], "structure": {"cell": {"a": 7.253, "b": 4.176, "c": 7.29, "beta": 109.29}, "sites": [["Sr", "1a", 0, 0, 0], ["Ca", "1e", 0.5, 0.5, 0], ["Ca", "1g", 0.5, 0, 0.5], ["Y", "1f", 0, 0.5, 0.5], ["Se", "2m", 0.2499, 0, 0.7408], ["Se", "2n", 0.2559, 0.5, 0.2629]], "relaxed_in": "r²SCAN+rVV10", "starting_structure": "a calculated one from the Alexandria database"}, "values": {"mean_charges_e": {"Sr": 1.43, "Ca": 1.46, "Y": 1.82, "Se": -1.54}, "mean_basin_volumes_Å3": {"Sr": 18.3, "Ca": 13.9, "Y": 16.6, "Se": 36.4}}, "ground_state": {"method": "r²SCAN+rVV10", "program": "our DFT code", "energy_above_hull_meV_per_atom": 34, "magnetic_order": "none"}, "run_times": {"this_property": ["Our DFT code, r²SCAN+rVV10 single point with Bader charges (8 atoms, 420 k-points): 14 s on 16 vCPUs (AMD EPYC)."]}}